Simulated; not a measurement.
{"formula": "SrCa2Br6", "space_group": "C2/m", "property": "relaxed structure and formation energy", "method": {"name": "r²SCAN+rVV10", "program": "dft", "known_error": "On layered crystals in our tests, it missed measured formation enthalpies by 0.08 eV per atom and volumes by 1.9% on average. Its competing phases and elements may have used any of our builds. Put on one zero, their energies agreed within 0.13 meV per atom in nine of ten, but about one magnetic run in fifty ended in another state."}, "notes": ["A learned potential took the relaxation's first steps, and DFT finished it. No distortion of lower symmetry was looked for, except any that an order of spins or orbitals brings, so the crystal may be unstable against one.", "The hull is built from a list of measured and predicted phases of these elements, in the same method. Most of those were relaxed by a learned potential and then loosely by DFT, which in a few left the potential's cell as it was.", "A label such as Br1 counts that element's sites, in the structure's order.", "The formation energy is relative to fcc Sr (ferromagnetic in r²SCAN+rVV10, unlike the real metal; the moments lower that metal by about 8 meV per Sr atom), fcc Ca and solid Br₂.", "Our list of phases has no other structure of this formula, so none was compared.", "The gap of a halide in r²SCAN+rVV10 is typically 25 to 35% too narrow, by our tests."], "values": {"formation_energy_eV_per_atom": -2.316, "energy_above_hull_meV_per_atom": 25, "cohesive_energy_eV_per_atom": 4.01, "band_gap_eV": 4.94, "gap_is_direct": false, "least_direct_gap_eV": 5.06, "density_g_per_cm3": 3.55, "volume_Å3_per_atom": 33.61, "magnetic_order": "none", "dimensions_of_bonding": 2, "is_polar": false, "nearest_neighbours_Å": {"Ca–Br": 2.89, "Sr–Br": 3.02}, "neighbours": {"Sr": "6 Br (4 at 3.02 and 2 at 3.05 Å) [SrBr₆ octahedron, angles 82 to 98°]", "Ca": "6 Br at 2.89 to 2.92 Å [CaBr₆ octahedron, angles 84 to 96°]", "Br1": "2 Ca at 2.91 Å and 1 Sr at 3.05 Å", "Br2": "3 Ca (1 at 2.90 and 2 at 2.92 Å)", "Br3": "1 Ca at 2.89 Å and 2 Sr at 3.02 Å"}, "lowest_mixture_of_other_formulas": [{"formula": "CaBr2", "space_group": "R-3m", "share_of_atoms": 0.667, "formation_energy_eV_per_atom": -2.298, "structure_is_from": "Alexandria"}, {"formula": "SrBr2", "space_group": "P4/n", "share_of_atoms": 0.333, "formation_energy_eV_per_atom": -2.424, "structure_is_from": "the Materials Project"}], "energy_above_that_mixture_meV_per_atom": 25}, "structure": {"cell": {"a": 17.518, "b": 4.342, "c": 7.985, "beta": 95.13}, "sites": [["Sr", "2a", 0, 0, 0], ["Ca", "4i", 0.3318, 0, 0.6597], ["Br", "4i", 0.1724, 0, 0.0985], ["Br", "4i", 0.167, 0, 0.5847], ["Br", "4i", 0.4964, 0, 0.7364]], "relaxed_in": "r²SCAN+rVV10", "before_relaxation": {"source": "a calculated one from the Alexandria database", "space_group": "C2/m", "cell": {"a": 18.624, "b": 4.401, "c": 8.551, "beta": 100.32}, "sites": [["Sr", "2a", 0, 0, 0], ["Ca", "4i", 0.3309, 0, 0.6625], ["Br", "4i", 0.1673, 0, 0.1078], ["Br", "4i", 0.1721, 0, 0.5683], ["Br", "4i", 0.4904, 0, 0.749]]}}, "notes_on_the_results": {"notes": ["Through its 6 Br, Sr shares edges with 2 Sr and 4 Ca. Through its 6 Br, Ca shares edges with 2 Sr and 4 Ca.", "The strongest bonds, judged by their lengths, form layers, and the shortest contact between those is Br–Br at 3.79 Å.", "The CaBr₂ in the mixture lies 7 meV per atom below a measured form, which is in space group Pnnm (COD 4031227).", "No moments survive from a start with parallel spins.", "The band gap is indirect, from Γ to the zone-boundary point k = (1, 0, 0). The least direct gap lies at Γ. Here k is in the reciprocal axes of the conventional cell."]}, "run_times": {"relaxation_and_ground_state": ["The learned potential PET-MAD, first guess at the structure, which DFT may not use (9 atoms): 10 s on 4 vCPUs (Intel Xeon).", "r²SCAN+rVV10 single point (9 atoms, 36 k-points, spin-polarised): 11 s on 4 vCPUs (AMD EPYC).", "r²SCAN+rVV10 relaxation, 2 runs (9 atoms): 5 s (36 k-points, 7 steps) and 7 s (150 k-points, 2 steps) on 16 vCPUs (AMD EPYC).", "r²SCAN+rVV10 single point with band energies (9 atoms, 36 k-points, bands at 86 k-points): 6 s on 16 vCPUs (Intel Xeon).", "r²SCAN+rVV10 single point with band energies (9 atoms, 36 k-points, bands at 25 k-points): 12 s on 4 vCPUs (Intel Xeon).", "Together these used 7.0 vCPU-minutes."]}}